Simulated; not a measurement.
{"material": "amorphous Bi₆₉La₂₂Ti₉ oxide", "family": "optical oxide films and glasses", "design": {"base": "Bi", "second": "Ti", "second_percent": 9, "third": "La", "third_percent": 22, "fourth": null, "fourth_percent": 0}, "nominal_atomic_percent": {"Bi": 27.11, "La": 8.64, "O": 60.71, "Ti": 3.54}, "method": "One cell of this glass, which learned potentials quenched from the melt and DFT then relaxed. One cell's values scatter about the glass's. Springs kept the hot anions from pairing. So fast a quench leaves more disorder than a real glass has, and the composition may really crystallise or unmix. VASP then calculated the cells in r²SCAN+rVV10 at one k-point, without spin. A cell counts as relaxed if no force is over 0.15 eV/Å. A learned potential proposes how the ions follow a strain or a field, and directions in which it slides are pinned. That can leave one cell's modulus a fifth too high. The moduli are Voigt's averages, an upper bound. Neighbours are counted within 1.32 times the cation's usual distance to its three nearest anions, and their means are over the cations. The mean bond length averages each kind of bond's median. The formation energy is from the elements' crystals and molecules, whose runs had their own cutoff and k-meshes, with no correction. The electrons' responses are plain r²SCAN's. The spectrum is of independent electrons on a finer mesh, with the empty bands raised by HSE06's shift. Tauc's line is fitted where α is 30,000 to 200,000 per cm, and no gap is given where it ends well below the cells' lowest transitions. The index is at 633 nm, from ε∞ in a finite field, with that spectrum's dispersion.", "check_against_measurements": {"summary": "Against measurements on dense films and bulk glasses of oxides and oxynitrides, this method's mean error, and its root-mean-square error in a change, were: density 1% low and 5% (45 cases); Young's modulus 18% low and 21% (29 cases); index 1% high and 3% (34 cases); dielectric constant κ 3% low and 37% (76 cases); Tauc gap 13% low and 23% (31 cases, and 1 with no value). Over amorphous materials of all sorts, they were 1% high and 2% for 50 bond lengths, and 1% high and 13% for 53 coordination numbers. No formation energy or thermal conductivity was compared.", "properties": {"density": {"bar": "met", "least_change_taken_as_resolved": "12%"}, "Young's modulus": {"bar": "missed, with an error in a change of 21% (23% among films), against a bar of 11% and 64% for predicting no change", "least_change_taken_as_resolved": "26%"}, "refractive index": {"bar": "missed, with an error in a change of 4.1% among films, against a bar of 3.5% and 19% for predicting no change", "least_change_taken_as_resolved": "7%"}, "dielectric constant κ": {"bar": "missed, with an error in a change of 37% (45% among films), against a bar of 15% and 90% for predicting no change", "least_change_taken_as_resolved": "57%"}, "Tauc gap": {"bar": "missed, with an error in a change of 23%, against a bar of 9% and 39% for predicting no change", "least_change_taken_as_resolved": "26%"}, "mean bond length": {"bar": "missed, with an error in a change of 2.7% among films, against a bar of 2% and 22% for predicting no change", "least_change_taken_as_resolved": "4%"}, "mean coordination number": {"bar": "missed, with an error in a change of 13% (15% among films), against a bar of 10% and 69% for predicting no change", "least_change_taken_as_resolved": "17%"}}}, "atoms_in_the_cell": {"Bi": 27, "La": 9, "O": 60, "Ti": 3}, "density_g_per_cm3": 7.69, "youngs_modulus_gpa": 53.975, "mean_coordination": 5.333, "mean_bond_length_angstrom": 2.29, "formation_energy_ev_per_atom": -2.041, "bulk_modulus_gpa": 45.378, "shear_modulus_gpa": 20.732, "failures": [], "structure_from_the_learned_potential": {"cubic_cell_side_angstrom": 12.121, "positions_angstrom": {"Bi": [[10.095, 7.162, 6.131], [5.123, 0.027, 3.38], [7.672, 9.533, 7.939], [0.902, 7.599, 3.349], [3.162, 10.386, 9.513], [1.65, 1.957, 9.309], [10.97, 1.316, 11.9], [5.902, 0.481, 7.834], [10.802, 5.033, 0.314], [5.96, 7.781, 2.702], [2.693, 4.394, 11.371], [3.154, 6.534, 6.374], [8.339, 11.607, 10.663], [10.642, 0.645, 7.753], [10.87, 4.067, 8.39], [0.865, 6.76, 8.976], [5.219, 3.767, 3.91], [8.075, 1.901, 5.364], [2.137, 0.788, 5.939], [6.838, 5.288, 0.306], [1.868, 2.5, 2.226], [9.886, 8.019, 2.207], [6.61, 6.295, 6.277], [8.938, 4.924, 3.739], [5.175, 1.605, 11.682], [11.264, 9.735, 10.093], [5.157, 6.736, 9.391]], "La": [[8.972, 6.743, 9.91], [7.905, 10.105, 4.542], [0.608, 9.795, 6.435], [5.479, 10.176, 0.281], [11.095, 11.721, 3.395], [8.207, 2.031, 1.672], [7.847, 3.041, 9.673], [4.395, 9.745, 6.121], [1.765, 8.36, 12.015]], "O": [[2.439, 8.344, 5.582], [9.29, 2.811, 3.904], [12.107, 7.962, 1.461], [9.837, 4.315, 10.171], [1.255, 11.725, 2.042], [6.896, 4.471, 5.125], [10.141, 3.16, 0.811], [10.378, 11.382, 11.164], [2.477, 11.077, 7.013], [7.554, 4.391, 2.269], [0.751, 9.706, 3.828], [9.583, 5.785, 7.846], [6.465, 1.975, 3.815], [9.32, 9.117, 6.54], [8.839, 5.978, 0.079], [0.965, 3.66, 10.471], [5.102, 10.605, 8.391], [9.408, 2.766, 7.702], [6.958, 7.644, 8.716], [3.214, 3.631, 8.83], [6.573, 8.811, 6.127], [9.699, 9.985, 3.061], [11.482, 1.698, 9.405], [6.914, 5.323, 10.194], [6.415, 8.084, 0.691], [1.454, 8.74, 9.276], [1.004, 1.944, 7.314], [11.913, 7.588, 7.045], [4.86, 6.717, 5.146], [8.897, 1.424, 11.286], [1.436, 10.74, 11.469], [6.33, 0.97, 10.031], [2.018, 4.368, 1.291], [5.892, 11.596, 5.365], [2.601, 8.697, 2.14], [3.877, 11.909, 11.187], [11.57, 10.839, 8.332], [3.962, 9.047, 11.004], [0.243, 11.982, 5.443], [4.011, 7.844, 7.821], [8.715, 0.068, 8.702], [2.198, 1.604, 0.353], [4.128, 3.542, 5.735], [10.107, 0.618, 1.615], [5.148, 5.399, 7.672], [6.874, 3.167, 12.007], [8.962, 0.109, 4.681], [6.301, 0.382, 0.851], [2.149, 6.351, 10.937], [11.384, 7.094, 10.218], [10.96, 7.718, 4.068], [3.62, 11.01, 1.497], [9.19, 9.193, 9.675], [7.904, 7.63, 3.519], [6.035, 9.916, 2.853], [6.197, 2.86, 7.947], [10.46, 5.58, 2.361], [3.325, 11.035, 4.218], [3.797, 2.086, 2.905], [4.011, 1.398, 7.575]], "Ti": [[4.489, 3.317, 7.536], [2.263, 10.386, 2.893], [2.402, 11.865, 0.36]]}}, "structure_relaxed_by_dft": {"cubic_cell_side_angstrom": 11.997, "positions_angstrom": {"Bi": [[9.923, 7.193, 6.054], [5.055, 0.129, 3.337], [7.638, 9.544, 7.871], [0.97, 7.454, 3.34], [3.141, 10.271, 9.296], [1.581, 1.919, 9.225], [10.906, 1.335, 11.739], [5.808, 0.478, 7.654], [10.76, 5.012, 0.214], [5.917, 7.53, 2.766], [2.735, 4.258, 11.266], [3.085, 6.382, 6.35], [8.22, 11.521, 10.57], [10.552, 0.602, 7.587], [10.756, 4.001, 8.255], [0.853, 6.618, 8.905], [5.178, 3.814, 3.855], [8.001, 1.939, 5.367], [2.154, 0.764, 5.88], [6.742, 5.272, 0.286], [1.785, 2.444, 2.226], [9.824, 7.87, 2.108], [6.523, 6.203, 6.423], [8.875, 4.951, 3.745], [5.146, 1.553, 11.581], [11.195, 9.633, 10.009], [4.903, 6.919, 9.459]], "La": [[8.816, 6.68, 9.78], [7.849, 10.001, 4.468], [0.577, 9.651, 6.318], [5.436, 9.984, 0.365], [10.983, 11.58, 3.342], [8.171, 2.053, 1.667], [7.735, 3.05, 9.554], [4.389, 9.524, 5.938], [1.763, 8.212, 11.885]], "O": [[2.365, 8.194, 5.424], [9.234, 2.806, 3.893], [0.04, 7.83, 1.419], [9.754, 4.272, 10.079], [1.254, 11.647, 2.011], [6.832, 4.45, 5.102], [10.115, 3.146, 0.809], [10.281, 11.275, 11.065], [2.495, 10.881, 6.914], [7.442, 4.417, 2.297], [0.734, 9.594, 3.737], [9.4, 5.708, 7.738], [6.375, 1.999, 3.754], [9.354, 9.248, 6.439], [8.766, 5.966, 0.075], [0.903, 3.631, 10.446], [5.07, 10.472, 8.189], [9.268, 2.724, 7.497], [6.774, 7.702, 8.728], [3.108, 3.576, 8.844], [6.624, 8.621, 6.05], [9.557, 9.869, 2.968], [11.284, 1.76, 9.266], [6.833, 5.252, 10.073], [6.338, 7.89, 0.698], [1.41, 8.613, 9.269], [0.95, 1.957, 7.212], [11.784, 7.452, 7.0], [4.82, 6.729, 5.178], [8.815, 1.462, 11.147], [1.418, 10.58, 11.345], [6.282, 0.971, 9.893], [2.057, 4.334, 1.359], [5.81, 11.514, 5.36], [2.651, 8.575, 2.12], [3.863, 11.712, 11.053], [11.607, 10.778, 8.283], [4.069, 8.851, 10.719], [0.21, 11.858, 5.406], [3.793, 7.856, 7.805], [8.625, 0.01, 8.554], [2.222, 1.614, 0.315], [4.016, 3.583, 5.674], [10.034, 0.629, 1.589], [4.854, 5.397, 7.655], [6.779, 3.111, 11.912], [8.885, 0.119, 4.661], [6.31, 0.298, 0.856], [2.296, 6.26, 10.771], [11.266, 6.96, 10.191], [10.887, 7.633, 4.055], [3.599, 10.917, 1.483], [9.12, 9.077, 9.49], [7.916, 7.421, 3.493], [5.886, 9.649, 2.947], [6.085, 2.927, 7.804], [10.372, 5.58, 2.307], [3.264, 10.962, 4.183], [3.727, 2.004, 2.959], [3.889, 1.404, 7.502]], "Ti": [[4.379, 3.349, 7.477], [2.25, 10.279, 2.845], [2.387, 11.74, 0.316]]}}, "run_times": ["melt and quench on the learned potential PET-MAD-S 1.6 (with VASP's single points, to correct its pressure), 6 runs (97 to 102 atoms): 4,277 to 9,074 s each on 4 vCPUs (AMD EPYC, Intel Xeon).", "r²SCAN+rVV10 relaxation in VASP, 6 runs (97 to 102 atoms): 1,356 to 6,136 s each on 16 vCPUs (AMD EPYC, Intel Xeon).", "r²SCAN response to a field in VASP, 4 runs (97 to 99 atoms): 1,963 to 3,216 s each on 16 vCPUs (AMD EPYC, Intel Xeon).", "r²SCAN response to a field in VASP (again, by damped steps, as the Born charges had missed their sum rule), 3 runs (97 to 99 atoms): 1,887 to 2,753 s each on 16 vCPUs (AMD EPYC, Intel Xeon).", "r²SCAN+rVV10 force constants in VASP, 3 runs (97 to 99 atoms): 1,021 to 1,391 s each on 16 vCPUs (AMD EPYC, Intel Xeon).", "r²SCAN+rVV10 elastic constants in VASP, 6 runs (97 to 102 atoms): 1,149 to 2,688 s each on 16 vCPUs (AMD EPYC, Intel Xeon).", "HSE06 levels in VASP, 4 runs (97 to 99 atoms): 295 to 375 s each on 16 vCPUs (Intel Xeon).", "r²SCAN optical spectrum in VASP, 4 runs (97 to 99 atoms): 868 to 1,321 s each on 16 vCPUs (AMD EPYC, Intel Xeon).", "r²SCAN response to a field in VASP (again, by damped steps, as the Born charges had missed their sum rule), with no result: 3,074 s on 16 vCPUs (AMD EPYC)."]}